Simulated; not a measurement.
{"material": "amorphous La₄₉Al₂₈Zr₂₃ oxide", "family": "amorphous high-κ oxides", "design": {"base": "La", "second": "Al", "second_percent": 28, "third": "Zr", "third_percent": 23, "fourth": null, "fourth_percent": 0, "nitrogen": 0}, "nominal_atomic_percent": {"Al": 10.71, "La": 18.74, "O": 61.76, "Zr": 8.8}, "method": "One cell of this glass, which learned potentials quenched from the melt and DFT then relaxed. One cell's values scatter about the glass's. Springs kept the hot anions from pairing. So fast a quench leaves more disorder than a real glass has, and the composition may really crystallise or unmix. VASP then calculated the cells in r²SCAN+rVV10 at one k-point, without spin. A cell counts as relaxed if no force is over 0.15 eV/Å. A learned potential proposes how the ions follow a strain or a field, and directions in which it slides are pinned. That can leave one cell's modulus a fifth too high. The moduli are Voigt's averages, an upper bound. Neighbours are counted within 1.32 times the cation's usual distance to its three nearest anions, and their means are over the cations. The mean bond length averages each kind of bond's median. The formation energy is from the elements' crystals and molecules, whose runs had their own cutoff and k-meshes, with no correction. The electrons' responses are plain r²SCAN's. The spectrum is of independent electrons on a finer mesh, with the empty bands raised by HSE06's shift. Tauc's line is fitted where α is 30,000 to 200,000 per cm, and no gap is given where it ends well below the cells' lowest transitions. The index is at 633 nm, from ε∞ in a finite field, with that spectrum's dispersion.", "check_against_measurements": {"summary": "Against measurements on dense films and bulk glasses of oxides and oxynitrides, this method's mean error, and its root-mean-square error in a change, were: density 1% low and 5% (45 cases); Young's modulus 18% low and 21% (29 cases); index 1% high and 3% (34 cases); dielectric constant κ 3% low and 37% (76 cases); Tauc gap 13% low and 23% (31 cases, and 1 with no value). Over amorphous materials of all sorts, they were 1% high and 2% for 50 bond lengths, and 1% high and 13% for 53 coordination numbers. No formation energy or thermal conductivity was compared.", "properties": {"density": {"bar": "met", "least_change_taken_as_resolved": "12%"}, "Young's modulus": {"bar": "missed, with an error in a change of 21% (23% among films), against a bar of 11% and 64% for predicting no change", "least_change_taken_as_resolved": "26%"}, "refractive index": {"bar": "missed, with an error in a change of 4.1% among films, against a bar of 3.5% and 19% for predicting no change", "least_change_taken_as_resolved": "7%"}, "dielectric constant κ": {"bar": "missed, with an error in a change of 37% (45% among films), against a bar of 15% and 90% for predicting no change", "least_change_taken_as_resolved": "57%"}, "Tauc gap": {"bar": "missed, with an error in a change of 23%, against a bar of 9% and 39% for predicting no change", "least_change_taken_as_resolved": "26%"}, "mean bond length": {"bar": "missed, with an error in a change of 2.7% among films, against a bar of 2% and 22% for predicting no change", "least_change_taken_as_resolved": "4%"}, "mean coordination number": {"bar": "missed, with an error in a change of 13% (15% among films), against a bar of 10% and 69% for predicting no change", "least_change_taken_as_resolved": "17%"}}}, "known_limit": "In the comparison with measurements, five of nine films with much La or Zr had a calculated κ of 1.6 to 1.8 times the measured one, though two of LaLuO₃ had a third too little. So a rise in κ that comes from adding either may not be real.", "atoms_in_the_cell": {"Al": 11, "La": 19, "O": 63, "Zr": 9}, "density_g_per_cm3": 5.439, "youngs_modulus_gpa": 102.969, "mean_coordination": 5.949, "mean_bond_length_angstrom": 2.248, "formation_energy_ev_per_atom": -3.631, "bulk_modulus_gpa": 90.038, "shear_modulus_gpa": 39.319, "failures": [], "structure_from_the_learned_potential": {"cubic_cell_side_angstrom": 11.352, "positions_angstrom": {"Al": [[7.334, 1.059, 8.259], [5.018, 0.756, 10.375], [3.022, 7.817, 2.25], [10.024, 2.541, 1.897], [1.717, 7.381, 7.127], [6.946, 9.747, 2.43], [2.859, 6.133, 4.617], [1.075, 10.542, 6.461], [10.958, 1.973, 10.388], [6.051, 3.5, 10.481], [7.322, 3.793, 1.753]], "La": [[7.054, 2.116, 4.419], [1.396, 7.495, 10.362], [4.229, 4.714, 2.157], [3.882, 10.137, 4.506], [9.718, 8.262, 1.006], [1.621, 10.737, 1.056], [4.215, 2.308, 7.126], [9.911, 4.901, 4.276], [9.454, 4.893, 10.271], [7.213, 10.244, 5.969], [1.054, 4.292, 7.198], [4.333, 5.88, 8.807], [9.762, 7.219, 6.965], [1.43, 2.278, 3.875], [10.205, 1.445, 6.914], [3.88, 10.009, 8.256], [6.203, 7.009, 5.226], [7.323, 8.576, 9.221], [2.647, 2.834, 10.676]], "O": [[9.695, 0.764, 10.255], [4.31, 7.02, 1.381], [11.209, 2.862, 8.876], [5.347, 7.734, 10.252], [8.595, 1.497, 1.426], [9.7, 8.433, 8.911], [2.92, 9.253, 10.792], [5.601, 10.388, 10.046], [5.325, 0.657, 3.978], [6.02, 0.569, 7.195], [2.526, 7.814, 3.991], [0.135, 9.606, 2.729], [1.052, 1.191, 10.993], [3.121, 2.7, 1.953], [1.512, 7.476, 1.466], [7.695, 8.258, 6.889], [11.262, 3.792, 2.579], [7.549, 3.825, 0.001], [0.046, 6.399, 5.412], [0.538, 6.551, 8.181], [10.889, 3.219, 5.603], [4.522, 5.851, 4.223], [5.944, 3.713, 8.744], [2.081, 4.971, 0.271], [11.351, 9.428, 10.956], [10.913, 1.129, 2.656], [0.152, 10.858, 7.946], [6.576, 8.494, 1.244], [3.652, 9.449, 2.128], [8.055, 6.848, 10.895], [2.061, 5.241, 3.305], [2.427, 2.97, 5.831], [2.753, 11.078, 6.49], [8.47, 11.008, 8.113], [10.036, 9.01, 4.908], [8.685, 10.033, 2.444], [10.435, 3.138, 0.235], [6.823, 1.308, 9.963], [5.168, 5.013, 10.971], [5.951, 2.853, 2.42], [0.231, 0.131, 5.223], [2.838, 7.867, 8.4], [1.158, 8.784, 6.19], [5.009, 9.165, 6.409], [8.022, 5.484, 5.535], [3.842, 1.062, 9.111], [8.772, 0.505, 4.964], [10.881, 6.288, 0.097], [6.001, 3.404, 5.904], [10.608, 6.754, 2.835], [6.739, 5.44, 2.088], [4.969, 2.344, 11.273], [8.666, 3.485, 2.84], [8.159, 2.441, 7.502], [6.276, 11.086, 1.408], [3.927, 0.137, 0.416], [8.872, 5.303, 8.127], [6.305, 9.237, 3.963], [2.633, 6.092, 6.342], [2.788, 0.424, 3.055], [5.992, 6.057, 7.363], [8.577, 9.843, 10.877], [2.956, 3.948, 8.599]], "Zr": [[10.233, 10.264, 9.435], [4.722, 9.363, 0.303], [0.247, 8.028, 4.128], [7.24, 4.403, 7.224], [6.276, 6.592, 0.481], [10.152, 10.889, 3.732], [7.933, 0.322, 0.113], [4.52, 1.221, 2.107], [0.738, 5.468, 1.635]]}}, "structure_relaxed_by_dft": {"cubic_cell_side_angstrom": 11.331, "positions_angstrom": {"Al": [[7.295, 1.065, 8.227], [4.984, 0.755, 10.364], [3.016, 7.802, 2.255], [10.038, 2.498, 1.893], [1.751, 7.375, 7.112], [6.921, 9.734, 2.439], [2.86, 6.092, 4.604], [1.078, 10.539, 6.45], [10.918, 1.973, 10.344], [6.051, 3.45, 10.466], [7.307, 3.794, 1.766]], "La": [[7.03, 2.14, 4.45], [1.379, 7.485, 10.35], [4.207, 4.702, 2.099], [3.863, 10.119, 4.515], [9.683, 8.244, 1.019], [1.597, 10.721, 1.072], [4.171, 2.29, 7.093], [9.884, 4.878, 4.265], [9.434, 4.875, 10.239], [7.194, 10.25, 5.935], [1.037, 4.299, 7.187], [4.325, 5.849, 8.82], [9.769, 7.232, 6.939], [1.443, 2.263, 3.874], [10.176, 1.452, 6.906], [3.846, 9.996, 8.258], [6.145, 7.001, 5.251], [7.299, 8.546, 9.165], [2.612, 2.797, 10.638]], "O": [[9.62, 0.821, 10.136], [4.296, 7.03, 1.353], [11.197, 2.887, 8.854], [5.337, 7.715, 10.223], [8.686, 1.378, 1.424], [9.692, 8.436, 8.884], [2.909, 9.227, 10.777], [5.589, 10.385, 10.023], [5.356, 0.643, 3.981], [5.993, 0.597, 7.139], [2.543, 7.789, 3.998], [0.146, 9.576, 2.718], [1.012, 1.145, 10.93], [3.091, 2.688, 1.951], [1.497, 7.451, 1.494], [7.707, 8.26, 6.837], [11.232, 3.771, 2.584], [7.555, 3.746, 0.019], [0.084, 6.372, 5.395], [0.56, 6.55, 8.162], [10.858, 3.219, 5.607], [4.516, 5.817, 4.178], [5.927, 3.739, 8.739], [2.081, 4.974, 0.244], [11.32, 9.419, 10.95], [10.967, 1.097, 2.633], [0.152, 10.848, 7.936], [6.57, 8.492, 1.237], [3.635, 9.435, 2.13], [8.045, 6.822, 10.863], [2.048, 5.237, 3.277], [2.414, 3.003, 5.805], [2.753, 11.105, 6.478], [8.401, 10.978, 8.087], [10.083, 8.994, 4.922], [8.663, 9.949, 2.53], [10.445, 3.136, 0.238], [6.759, 1.362, 9.916], [5.181, 4.98, 10.979], [5.934, 2.848, 2.416], [0.235, 0.149, 5.22], [2.845, 7.848, 8.409], [1.214, 8.784, 6.175], [5.007, 9.144, 6.446], [7.983, 5.462, 5.505], [3.807, 1.067, 9.105], [8.766, 0.534, 4.95], [10.841, 6.27, 0.102], [5.952, 3.431, 5.915], [10.563, 6.727, 2.833], [6.751, 5.44, 2.084], [4.938, 2.33, 11.28], [8.655, 3.415, 2.822], [8.125, 2.443, 7.467], [6.267, 11.073, 1.402], [3.908, 0.131, 0.421], [8.891, 5.288, 8.09], [6.244, 9.202, 3.959], [2.673, 6.088, 6.335], [2.809, 0.42, 3.089], [6.019, 6.105, 7.419], [8.553, 9.855, 10.851], [2.935, 3.927, 8.587]], "Zr": [[10.214, 10.26, 9.432], [4.708, 9.342, 0.311], [0.279, 7.995, 4.099], [7.222, 4.415, 7.222], [6.271, 6.591, 0.482], [10.148, 10.867, 3.727], [7.897, 0.35, 0.068], [4.516, 1.218, 2.11], [0.723, 5.434, 1.617]]}}, "run_times": ["melt and quench on the learned potential PET-MAD-S 1.6 (with VASP's single points, to correct its pressure), 6 runs (102 atoms): 8,318 to 8,882 s each on 4 vCPUs (AMD EPYC).", "r²SCAN+rVV10 relaxation in VASP, 6 runs (102 atoms): 332 to 1,400 s each on 16 vCPUs (AMD EPYC, Intel Xeon).", "r²SCAN response to a field in VASP, 4 runs (102 atoms): 1,962 to 3,573 s each on 16 vCPUs (AMD EPYC, Intel Xeon).", "r²SCAN+rVV10 force constants in VASP, 4 runs (102 atoms): 772 to 1,973 s each on 16 vCPUs (AMD EPYC, Intel Xeon).", "r²SCAN+rVV10 elastic constants in VASP, 6 runs (102 atoms): 1,376 to 2,970 s each on 16 vCPUs (AMD EPYC, Intel Xeon).", "HSE06 levels in VASP, 4 runs (102 atoms): 460 to 773 s each on 16 vCPUs (AMD EPYC).", "r²SCAN optical spectrum in VASP, 4 runs (102 atoms): 865 to 1,169 s each on 16 vCPUs (Intel Xeon)."]}